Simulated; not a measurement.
{"formula": "Y2Si9B36C", "space_group": "Cm", "property": "surface energy and band edges", "of": {"face": "(2 0 -1)", "terminations": ["half a plane of Y, with Si3B3C at 1.03 Å beneath it as cut", "half a plane of Y, with Si at 0.73 Å beneath it as cut"]}, "method": {"name": "r²SCAN on a slab, with HSE06 for the band edges that are marked so", "program": "dft", "known_error": "In our tests on ten faces, ionisation energies were on average 0.4 eV off in HSE06 and 0.8 in r²SCAN, and up to 1.1 and 1.7 too low (MgO), and seven faces' affinities 0.3 and 0.4 eV off on average, and up to 0.9 and 1.2; the surface energy is untested."}, "notes": ["The band edges given are the crystal's own.", "Broken Si–B and Si–C bonds may be left dangling, and a face that rebonds can have a far lower energy and other band edges.", "The surface stress is rough: in our test on one face of a metal, it went from 0.8 to 1.9 N/m with the mesh and the thickness.", "The cut leaves half of one plane on each side, and a face that ends in a whole plane can have very different values.", "The slab's two sides differ, so its energy and stress are their means, and any pair of numbers is in the order of the terminations.", "The slab is bare and stoichiometric. A learned potential (PET-OMat) chose its cut and starting positions, from which r²SCAN relaxed it, with its middle held. A reconstruction may have been missed.", "The remaining notes are on the crystal's structure and ground state.", "In an intermetallic compound, boride, carbide or silicide of a transition metal, the gap in r²SCAN can be too wide as well as too narrow."], "caution": "Some of these results are doubtful; see the notes after them.", "structure": {"cell": {"a": 12.477, "b": 10.099, "c": 7.993, "beta": 105.43}, "sites": [["Y", "4b", 0.0007, 0.2492, -0.0008], ["Si", "2a", 0.0134, 0, 0.8352], ["Si", "2a", 0.1779, 0, 0.0724], ["Si", "2a", 0.3191, 0, 0.9275], ["Si", "2a", 0.4868, 0, 0.1583], ["Si", "2a", 0.7955, 0, 0.4554], ["Si", "4b", 0.2121, 0.1946, 0.2446], ["Si", "4b", 0.2899, 0.1934, 0.7529], ["B", "2a", 0.6249, 0, 0.0536], ["B", "2a", 0.7328, 0, 0.7726], ["B", "2a", 0.7562, 0, 0.203], ["B", "2a", 0.872, 0, 0.9332], ["B", "4b", 0.0151, 0.1571, 0.6743], ["B", "4b", 0.0385, 0.0866, 0.4789], ["B", "4b", 0.0541, 0.3251, 0.6985], ["B", "4b", 0.0931, 0.2209, 0.376], ["B", "4b", 0.1035, 0.3709, 0.5159], ["B", "4b", 0.1328, 0.2069, 0.6053], ["B", "4b", 0.1397, 0.41, 0.8698], ["B", "4b", 0.215, 0.3552, 0.0794], ["B", "4b", 0.2833, 0.3567, 0.9081], ["B", "4b", 0.358, 0.4099, 0.1237], ["B", "4b", 0.3708, 0.1996, 0.3929], ["B", "4b", 0.4021, 0.3546, 0.4929], ["B", "4b", 0.4108, 0.214, 0.6248], ["B", "4b", 0.4472, 0.3216, 0.3019], ["B", "4b", 0.4631, 0.0837, 0.5218], ["B", "4b", 0.4901, 0.1515, 0.3272], ["C", "2a", 0.6836, 0, 0.564]], "relaxed_in": "r²SCAN", "starting_structure": "a guess, made by putting other elements into another crystal's structure, and relaxing or resizing it with learned potentials", "slab": {"atoms": 144, "thickness_A": 16.5, "surface_cell": {"a": 10.09, "b": 10.09, "gamma": 119.9}}}, "values": {"mean_surface_energy_J_per_m2": 2.32, "ionisation_energy_eV": [4.84, 4.77], "electron_affinity_eV": [3.51, 3.43], "ionisation_energy_hse06_eV": [5.27, 5.15], "electron_affinity_hse06_eV": [3.41, 3.3], "work_function_eV": [4.05, 3.98], "mean_tensile_surface_stress_averaged_over_directions_N_per_m": 0.2, "outer_atoms_move_out_from_slab_middle_A": [{"Y": -0.18}, {"Y": -0.16}]}, "ground_state": {"method": "r²SCAN", "program": "dft", "energy_above_hull_meV_per_atom": 0, "magnetic_order": "none"}, "notes_on_the_results": {"notes": ["The slab has no gap, because its faces have states of their own or charge passes between them. Moments or a larger reconstruction could open a gap and lower the energy.", "HSE06 was run on a mesh that is coarse for a slab with no gap, so its band edges are less sure.", "The cut breaks 13.6 Y–B (2.77 to 2.96 Å), 6.8 Si–B (2.05 to 2.11 Å), 2.3 Y–Si (3.30 to 3.34 Å) and 1.1 Si–C (1.83 Å) bonds per nm², besides 4.5 Y–Si (2.86 to 2.89 Å) contacts, for the two new faces together.", "Another cut of this face, which the learned potential puts about as low or lower, wasn't calculated to the end or failed a check."]}, "run_times": {"this_property": ["The learned potential PET-OMat, first guess at the structure, which DFT may not use (48 atoms): 19 s on 4 vCPUs (AMD EPYC).", "The learned potential PET-OMat, screening and relaxations of candidate slabs, 4 runs: from 2.8 min (at most 128 atoms, 1 face) to 9.0 min (at most 200 atoms, 8 faces) on 16 vCPUs (AMD EPYC), summing to 20 min.", "r²SCAN single point, 27 runs: from 13 s (48 atoms, 36 k-points) to 4.6 min (144 atoms, 49 k-points, cell with vacuum) on 16 vCPUs (AMD EPYC), summing to 50 min.", "r²SCAN single point (48 atoms, 20 k-points): 25 s on 4 vCPUs (AMD EPYC).", "r²SCAN relaxation in a fixed cell, 12 runs (cell with vacuum): from 35 s (96 atoms, 4 k-points, 9 steps) to 4.4 min (144 atoms, 25 k-points, 9 steps) on 16 vCPUs (AMD EPYC), summing to 24 min.", "HSE06 single point with band energies (48 atoms, 36 k-points, bands at 2 k-points): 40 s on 32 vCPUs (AMD EPYC).", "r²SCAN single point with band energies, 2 runs: 12 s (48 atoms, 36 k-points, bands at 1 k-point) and 5.1 min (144 atoms, 49 k-points, bands at 20 k-points, cell with vacuum) on 16 vCPUs (AMD EPYC).", "r²SCAN single point with band energies (48 atoms, 18 k-points, bands at 1 k-point): 25 s on 4 vCPUs (AMD EPYC).", "HSE06 single point, 4 runs (96 atoms, cell with vacuum): from 1.7 min (4 k-points) to 3.2 min (9 k-points) on 16 vCPUs (AMD EPYC), summing to 11 min.", "Together these used 30 vCPU-hours.", "These runs were for 5 cuts of its faces together."]}}